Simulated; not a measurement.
{"formula": "BaHgSe2", "space_group": "Pmc2_1", "property": "relaxed structure and ground state", "method": {"name": "PBE", "program": "VASP 6.6.1", "in_general": "The crystal is relaxed with density functional theory in VASP, a plane-wave PAW code, using PBE, a GGA functional, with spin. DFT starts from a learned potential's guess (PET-MAD or PET-OMat) where that lies near the starting structure, and from the starting structure too where the guess goes far. A few collinear magnetic orders are tried wherever a moment survives, and the relaxation keeps the starting symmetry unless such an order lowers it. All this is at 0 K, for perfectly ordered crystals, without zero-point energy, spin–orbit coupling, a Hubbard U or long-range dispersion forces. VASP gives the energies, forces and stresses, and our own optimiser moves the atoms and the cell, with the stress corrected for the finite cutoff."}, "structure": {"cell": {"a": 4.439, "b": 15.126, "c": 7.72}, "sites": [["Ba", "2a", 0, 0.1005, 0], ["Ba", "2a", 0, 0.3901, 0.3243], ["Hg", "2b", 0.5, 0.1432, 0.5078], ["Hg", "2b", 0.5, 0.3531, 0.8421], ["Se", "2a", 0, 0.2254, 0.6214], ["Se", "2b", 0.5, 0.0171, 0.2761], ["Se", "2b", 0.5, 0.2607, 0.1111], ["Se", "2b", 0.5, 0.4706, 0.6136]], "relaxed_in": "PBE", "starting_structure": "a measured one from the Crystallography Open Database", "before_relaxation": {"space_group": "Pmc2_1", "cell": {"a": 4.358, "b": 14.881, "c": 7.59}, "sites": [["Ba", "2a", 0, 0.1017, 0], ["Ba", "2a", 0, 0.3917, 0.322], ["Hg", "2b", 0.5, 0.1423, 0.5058], ["Hg", "2b", 0.5, 0.3504, 0.8371], ["Se", "2a", 0, 0.2247, 0.6183], ["Se", "2b", 0.5, 0.0166, 0.2766], ["Se", "2b", 0.5, 0.2608, 0.1106], ["Se", "2b", 0.5, 0.4703, 0.612]]}}, "values": {"volume_Å3_per_atom": 32.39, "density_g_per_cm3": 6.35, "formation_energy_eV_per_atom": -1.175, "band_gap_eV": 0.92, "least_direct_gap_eV": 0.96, "magnetic_order": "none"}, "measured": ["Measured at 153 K: a = 4.358 Å, b = 14.881 Å and c = 7.590 Å (Li et al., Journal of the American Chemical Society, 2016; COD 4125072). The relaxed volume is 5.3% larger. In the measured cell, the relaxed fractional coordinates put every atom within 0.05 Å of its measured place."], "notes_on_the_results": {"notes": ["Relaxed BaHgSe₂: space group Pmc2_1, 16 atoms in the primitive cell, 32.39 Å³ per atom, 6.35 g/cm³", "Neighbours: Ba1 has 7 Se (4 at 3.33, 2 at 3.40 and 1 at 3.48 Å). Ba2 has 7 Se (2 at 3.38, 3 at 3.39 and 2 at 3.47 Å). Hg1 has 4 Se (1 at 2.62, 2 at 2.69 and 1 at 3.19 Å) [HgSe₄, with angles of 84, 98, 111 and 124°; 1 more Se at 3.54 Å]. Hg2 has 5 Se (2 at 2.50, 1 at 3.39 and 2 at 3.40 Å, the nearest two 169° apart). Se1 has 4 Hg (2 at 2.69 and 2 at 3.40 Å, the nearest two 111° apart) and 2 Ba at 3.39 and 3.48 Å. Se2 and Se4 have 2 Hg (1 at 2.50 to 2.62 and 1 at 3.19 to 3.39 Å) and 4 Ba at 3.33 to 3.47 Å. Se3 has 1 Hg at 2.50 Å and 4 Ba (2 at 3.39 and 2 at 3.40 Å).", "Formation energy: −1.175 eV per atom, from bcc Ba (space group Im-3m), simple cubic Hg (space group Pm-3m, not its usual form) and trigonal Se (space group P3_121).", "Magnetism: no moments survive from a start with parallel spins.", "Band gap (PBE): 0.92 eV, indirect, from a point near k = (0.05, 0, 0) to the zone-boundary point k = (0, 0.5, 0). At their nearest, the two edges' k-points lie 0.22 Å⁻¹ apart. The least direct gap is 0.96 eV, at the zone-boundary point k = (0, 0.5, 0). Here k is in the reciprocal axes of the conventional cell."]}, "run_times": {"this_calculation": ["VASP, PBE single point, 2 runs (16 atoms): 68 s (12 k-points, spin-polarised, light settings) and 82 s (48 k-points) on 32 vCPUs (AMD EPYC).", "The learned potential PET-OMat, finite-difference Hessian to precondition DFT's relaxation (16 atoms): 10 s on 4 vCPUs (AMD EPYC).", "VASP, PBE relaxation (16 atoms, 12 k-points, 3 steps): 1.9 min on 32 vCPUs (AMD EPYC).", "VASP, PBE single point with band energies (16 atoms, 40 k-points, bands at 101 k-points): 7.5 min on 32 vCPUs (AMD EPYC).", "Together these used 6.3 vCPU-hours."]}}